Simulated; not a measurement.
{"formula": "FeSb", "space_group": "P6_3/mmc", "property": "orbital make-up of the electronic states", "method": {"name": "r²SCAN, with Löwdin's projections of the states", "program": "our DFT code", "known_error": "In our tests on 61 crystals, our DFT code and VASP agreed within 0.05 eV on a centre and 1 point on a share nine times in ten, but another choice of orbitals often changes a share by 10 to 60% of itself, and typically moves a centre by 0.1 eV, or by 0.3 for an early metal's d and 0.7 for a metal's p."}, "notes": ["Our DFT code projects the states on free atoms' orbitals, made orthogonal by Löwdin's method, and our own script averages over energy, so counts and shares are approximate.", "A shell's centre is the mean energy of the middle 80% of its filled states, over all its element's atoms, and its marks are the means around their 10% and 90% points. Its count includes its share of the bonds, so a formally empty shell has one too.", "Energies are from the Fermi level, and states are counted down to −12 eV, or −17 for Sb 5s and Sb 5p. A shell may have gaps between its marks, so its centre is a mean and needn't be a level. Weight in a distant band can pull a mark far out, and the centre too.", "Densities of states are of both spins, and are converged to about 5%, except beside narrow peaks and in dips. Those at the Fermi level are averaged over about 0.1 eV, so beside a steep edge they take in its tail.", "The rest of the states lies in shells that aren't named, such as most elements' outer s, or in no orbital, as between the atoms. Most metals' empty p shells aren't projected on, so their neighbours' counts and shares take in part of that weight.", "These states are calculated without spin–orbit coupling, which would split Sb 5p.", "The remaining notes are on the crystal's structure and ground state.", "r²SCAN puts the magnetic metals Cr, Fe and Co too low in energy beside many of their compounds, so one that has been made can seem unstable, most of all where that element is among its competing phases.", "r²SCAN can give a metal moments that are too large, or that the real one lacks, and can choose the wrong order."], "caution": "The crystal's structure or ground state is in some doubt; see the notes after the results.", "structure": {"cell": {"a": 4.087, "c": 5.107}, "sites": [["Fe", "2a", 0, 0, 0], ["Sb", "2c", "1/3", "2/3", 0.25]], "relaxed_in": "r²SCAN", "starting_structure": "a calculated one from the Materials Project"}, "values": {"filled_shells": {"Fe 3d": {"electrons_per_atom": 6.8, "centre_eV": -2.68, "lower_mark_eV": -4.5, "upper_mark_eV": -0.7}, "Sb 5s": {"electrons_per_atom": 1.7, "centre_eV": -9.93, "lower_mark_eV": -11.7, "upper_mark_eV": -5.3}, "Sb 5p": {"electrons_per_atom": 3.6, "centre_eV": -3.74, "lower_mark_eV": -6.7, "upper_mark_eV": -1.2}}, "states_at_the_fermi_level_per_eV_per_atom": 0.51, "mean_states_per_eV_per_atom_in_ranges_from_the_fermi_level": {"−1.5 to 0 eV": 0.73, "−0.3 to 0 eV": 0.62, "0 to 0.3 eV": 0.53, "0 to 1.5 eV": 0.77}, "shares_at_the_fermi_level_percent": {"Fe 3d": 70, "Sb 5p": 19, "Sb 5s": 3, "the rest": 8}, "states_at_the_fermi_level_per_eV_per_atom_of_its_element": {"Fe 3d": 0.71, "Sb 5s": 0.031, "Sb 5p": 0.19}}, "ground_state": {"method": "r²SCAN", "program": "our DFT code", "energy_above_hull_meV_per_atom": 90, "magnetic_order": "antiferromagnetic"}, "notes_on_the_results": {"notes": ["Within 1.5 eV of the Fermi level the density of states, per eV and atom and averaged over about 0.1 eV, is highest (1.29) at the upper end of that range. Within 1.5 eV of the Fermi level it is lowest (0.50) at +0.15 eV.", "The remaining notes are on the crystal's structure and ground state.", "In its magnetic order, a distortion strains the crystal by up to 1.1% and shifts atoms by up to 0.04 Å, which is averaged out in the structure that is given."]}, "run_times": {"this_property": ["Our DFT code, r²SCAN single point with density of states (16 atoms, 175 k-points, 936-point k-mesh for the density of states, spin-polarised): 57 s on 16 vCPUs (AMD EPYC)."]}}